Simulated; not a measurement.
{"step": "Co(tmeda)Cl* + AlH(CH3)2Cl* → Co(tmeda)(CH3)Cl* + AlH(CH3)Cl*", "abbreviations": {"tmeda": "tetramethylethylenediamine, C6H16N2"}, "face": "CoAl(110)", "about": "Part of a network of reactions for the thermal atomic layer deposition of CoAl on itself. The slab was cut from the crystal at rev-vdW-DF2's lattice (a = 2.839 Å), and is 6.2 Å thick, with its lowest 50% of atoms held and Al and Co outermost. It's the face that NiAl and RhAl have lowest in rev-vdW-DF2, and its surface energy is 5% above that of CoAl's own lowest, (210), at the middle of the film's range of chemical potentials. In rev-vdW-DF2's tests of this slab with Cl, CO and an adatom, a finer k-mesh than the energies' moved an energy of adsorption by up to 0.02 eV (0.8%), a wider cell (where the site was the same) by 0.006 eV (0.3%), and more held layers by 0.04 eV (1.9%), where the percentages are of those energies' mean size. The clean slab has no moment in rev-vdW-DF2, but r²SCAN+rVV10 has a magnetic state that is 41 meV an atom lower, which isn't used.", "method": "Plane-wave PAW DFT in our DFT code. rev-vdW-DF2 made the structures and vibrations, from starts that learned potentials proposed, and r²SCAN+rVV10, optB88-vdW and RPBE are single points on those structures. optB88-vdW is close kin to rev-vdW-DF2, so their agreement shows little, and RPBE has no dispersion, so it binds large fragments too weakly. A star marks what is adsorbed. Each fragment is alone in its cell on a clean face, where a film that grows is crowded and rough. Energies are electronic, with no zero-point energy unless they say so. The slab is Al56Co56, with its lowest 56 atoms held, in a cell of 1.60 nm² by 25 Å, with a dipole correction. Its k-mesh is 2×2 shifted for structures and 2×2 shifted for energies, which are extrapolated from a Gaussian smearing of 0.2 eV. Each energy had a search for lower electronic states. rev-vdW-DF2's also tested for a magnet, and the other methods have spin only where it found one. Wavenumbers are with the slab held still, so by the reduced mass the stretch of a bond to one of its atoms is too low, by up to about half where that atom is much the lighter. Reactants and products are each at their lowest found, and apart, from runs that aren't among those timed here. Atoms count as bonded within 1.22 times the sum of their covalent radii plus 0.1 Å, and hollows of different stacking aren't told apart.", "search": "The learned potential PET-MAD began 36 scans and 80 guesses with the bonds half made, and refined the lowest, which it also tried at 24 other places. Another learned potential climbed from 32 copies of the lowest tops. DFT tried 2 of the lowest paths, and a lower one may exist. Moves between sites and conformers are taken to be faster than the step. One calculator jumped between all these structures, which is the likely cause of any warning on its trajectory's energy.", "known_errors": ["Against 15 barriers of small molecules on Ru, Rh, Ir and NiAl, derived from measurements (three are those of functionals that match molecular beams, one of them RPBE), the mean absolute error was 0.41 eV (46% of the mean size) in rev-vdW-DF2, 0.50 (55%) in r²SCAN+rVV10, 0.35 (39%) in optB88-vdW and 0.16 (18%) in RPBE. On average rev-vdW-DF2 put the 7 from the gas 0.56 eV (77%) too low, the 5 splittings on the surface 0.29 eV (31%) too low and the 3 recombinations 0.28 eV (22%) too high. In rev-vdW-DF2, 29 differences between them of over 0.2 eV (0.87 on average) were 58% off, and 86% had the right sign. So rev-vdW-DF2 missed our pass mark (0.2 eV and 25%, with differences under 50% off and 85% right in sign). RPBE met it. Trends between faces are barely tested. No measured case had a halogen, a precursor or a large ligand, or was on Mo or a silicide.", "In all 26 whole reactions that were checked against tabulated enthalpies (of metal halides, carbonyls and RuO₄), all four methods put the way from the gaseous precursor to the film too far uphill, by a mean 1.6 to 1.9 eV a molecule (47% to 57% of the mean size). Their spread doesn't show this error, and how it's shared among the steps is unknown.", "A random 162 steps were searched again on PET-MAD alone, about three times as hard and from another seed. In rev-vdW-DF2 its top was over 0.1 eV lower (about 14% of a typical barrier) in 24, and that much higher in 11. Only 10 of the lower ones were converged saddles that lead to the products, and those were at most 0.5 eV lower.", "As a test of the program alone, VASP made r²SCAN+rVV10 single points on the same structures for 1099 steps of smaller fragments without spin. Its barriers differed from our DFT code's by a mean 0.004 eV (0.6% of their mean size), and by at most 0.03."], "outcome": "On the lowest proposed path DFT couldn't converge this step's saddle, so the barrier is only an estimate, which may be too high or too low. The top is no stationary point: DFT relaxed it with its reacting coordinates held where PET-MAD's path was highest, and with springs on any other bond within the adsorbate that was about to part. ", "reaction_energy_eV": {"rev-vdW-DF2": -0.07, "optB88-vdW": 0.17, "RPBE": 0.35, "signs": "differ"}, "in_rev-vdW-DF2": {"apart": {"Co(tmeda)Cl*": "Co to 2 Al and 1 Co; Cl to 1 Co", "AlH(CH3)2Cl*": "Al to 2 Al and 1 Co; Cl to 1 Co; H to 1 Co", "AlH(CH3)Cl*": "Al to 2 Al and 2 Co; Cl to 1 Al; H to 1 Co", "Co(tmeda)(CH3)Cl*": "Co to 2 Al and 1 Co; C to 1 Al and 1 Co; H to 1 Co (×2); Cl to 1 Al and 2 Co"}, "at_the_top": {"bonds_to_the_slab_Å": {"Co1–Co(s)": [2.54], "Co1–Al(s)": [2.69, 2.69], "Cl26–Co(s)": [2.37], "Al27–Co(s)": [2.27, 2.66], "Al27–Al(s)": [2.84, 3.0], "C32–Co(s)": [1.97, 2.17], "C32–Al(s)": [2.47], "H34–Co(s)": [1.58], "H35–Co(s)": [1.67], "Cl36–Co(s)": [2.48], "H37–Co(s)": [1.53]}, "own_bonds_Å": {"Co1–N6": 2.17, "C2–N6": 1.48, "N6–C7": 1.48, "N6–C11": 1.48, "C11–C14": 1.5, "C14–N17": 1.48, "N17–C18": 1.48, "N17–C22": 1.48, "Co1–Cl26": 2.53, "Al27–C28": 1.97, "Co1–C32": 1.87, "Co1–H34": 1.7, "C32–H34": 1.29, "C32–H35": 1.25, "Al27–Cl36": 2.29, "Al27–H37": 1.9}, "bader_charge_e": -0.64, "bader_charges_e": {"Co1": 0.35, "C2": 0.3, "N6": -0.93, "C7": 0.3, "C11": 0.31, "C14": 0.32, "N17": -0.94, "C18": 0.27, "C22": 0.28, "Cl26": -0.6, "Al27": 1.99, "C28": -0.7, "C32": -0.61, "Cl36": -0.77}, "work_function_eV": {"clean": 5.01, "with_it": 3.55}, "d_band_centre_of_the_bonded_atoms_when_clean_eV": -0.72, "moment_of_the_cell_μB": 1.03, "largest_move_of_a_slab_atom_Å": 0.18, "wavenumbers_cm-1": "51i 37 39 49 52 65 83 87 103 106 110 115 118 133 143 148 161 170 187 191 207 224 227 235 252 259 278 292 313 327 335 366 382 399 432 445 459 466 479 544 590 594 600 620 669 736 769 789 831 923 930 936 981 985 998 1025 1064 1073 1084 1104 1139 1163 1169 1190 1214 1219 1249 1265 1275 1337 1363 1370 1378 1394 1397 1399 1401 1407 1411 1418 1420 1428 1429 1439 1446 1449 1457 1459 1574 1645 1774 2762 2822 2839 2878 2898 2901 2904 2907 2912 2920 2981 2982 3002 3005 3019 3023 3027 3039 3059 3061", "structure_Å": "Co1 0.00 0.00 2.09; C2 -1.56 -1.75 4.13; H3 -2.45 -1.32 3.65; H4 -1.28 -2.67 3.61; H5 -1.79 -2.00 5.18; N6 -0.45 -0.76 4.08; C7 0.78 -1.40 4.59; H8 0.61 -1.82 5.60; H9 1.60 -0.66 4.63; H10 1.10 -2.20 3.92; C11 -0.83 0.36 4.97; H12 -1.90 0.55 4.86; H13 -0.66 0.07 6.03; C14 -0.04 1.60 4.63; H15 -0.31 2.42 5.33; H16 1.04 1.42 4.73; N17 -0.30 2.02 3.24; C18 0.56 3.20 3.00; H19 1.62 2.92 3.11; H20 0.39 3.58 1.97; H21 0.30 4.01 3.70; C22 -1.70 2.45 3.09; H23 -2.40 1.61 3.15; H24 -1.82 2.89 2.09; H25 -1.96 3.21 3.86; Cl26 2.46 0.57 2.25; Al27 1.49 -5.20 1.93; C28 0.67 -5.19 3.72; H29 0.76 -6.20 4.15; H30 -0.41 -4.97 3.66; H31 1.14 -4.49 4.43; C32 -0.18 -1.74 1.43; H33 0.18 -2.54 2.12; H34 0.98 -1.18 1.36; H35 -1.41 -1.95 1.48; Cl36 3.64 -4.51 2.37; H37 0.29 -6.50 1.26; Al(s) 0.65 1.53 -0.02; Al(s) -1.67 0.00 -0.02; Co(s) 0.66 -0.96 -0.17; Co(s) 2.99 0.67 -0.05; Al(s) 0.72 -3.42 -0.14; Al(s) 3.05 -6.71 -0.14; Co(s) 3.02 -4.20 -0.01; Co(s) 0.68 -5.87 -0.08; Co(s) -1.54 -2.48 -0.10"}}, "notes": ["Whatever has over nine atoms other than H is in a wider cell than the rest. Each energy is taken against its own cell's clean slab."], "doubts": ["Some of these results are doubtful; see the notes after them."], "notes_on_the_results": {"doubts": ["Co(tmeda)Cl* has a moment, but r²SCAN+rVV10 would make the whole slab a magnet. So that method ran without spin, and its energy includes rev-vdW-DF2's change with spin, of -0.22 eV.", "Co(tmeda)(CH3)Cl* has a moment, but r²SCAN+rVV10 would make the whole slab a magnet. So that method ran without spin, and its energy includes rev-vdW-DF2's change with spin, of -0.05 eV.", "The top has a moment, but r²SCAN+rVV10 would make the whole slab a magnet. So that method ran without spin, and its energy includes rev-vdW-DF2's change with spin, of -0.09 eV."]}, "run_times": ["a search for a fragment's poses with the learned potential PET-MAD (138 atoms): 2,057 s on 16 vCPUs (Intel Xeon).", "a search for a step's saddles with the learned potential PET-MAD (149 atoms): 7,132 s on 16 vCPUs (AMD EPYC).", "rev-vdW-DF2 search for a saddle and its ends in our DFT code, with the learned potential PET-MAD choosing the steps, 2 runs (149 atoms): 4,515 to 31,344 s each on 16 vCPUs (AMD EPYC, Intel Xeon).", "rev-vdW-DF2 relaxation of a slab in our DFT code (112 atoms): 90 s on 16 vCPUs (AMD EPYC).", "rev-vdW-DF2 single point on a slab in our DFT code, with a search for lower electronic states, 4 runs (112 to 149 atoms): 39 to 1,144 s each on 16 vCPUs (AMD EPYC, Intel Xeon).", "r²SCAN+rVV10 single point on a slab in our DFT code, with a search for lower electronic states, 2 runs (112 to 149 atoms): 188 to 229 s each on 16 vCPUs (AMD EPYC).", "optB88-vdW single point on a slab in our DFT code, with a search for lower electronic states, 2 runs (112 to 149 atoms): 59 to 1,735 s each on 16 vCPUs (AMD EPYC).", "RPBE single point on a slab in our DFT code, with a search for lower electronic states, 2 runs (112 to 149 atoms): 37 to 1,986 s each on 16 vCPUs (AMD EPYC, Intel Xeon).", "searches for saddles and their ends with a learned potential, and not DFT (149 atoms): 57 s on one shared H100.", "rev-vdW-DF2 force constants of an adsorbate by finite differences in our DFT code, 7 runs (149 atoms): 1,418 to 2,368 s each on 16 vCPUs (AMD EPYC, Intel Xeon)."]}